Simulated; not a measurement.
{"formula": "Lu3Ga5O12", "space_group": "Ia-3d", "property": "point defect", "of": {"defect": "O vacancy"}, "method": {"name": "HSE06 supercell at one k-point, with the atoms held where r²SCAN left them after a search in PBEsol, and corrected for its size", "program": "VASP 6.6.1, with our DFT code for the band gap and the permittivities, and pydefect 0.10.1 for the correction", "known_error": "Seven anion vacancies' levels were 0.5 eV from measured ones on average."}, "notes": ["Charges from +2 to 0 were calculated, in a supercell of 80 atoms whose images lie 10.5 Å apart. There, at one mean-value k-point, away from Γ, VASP relaxed seven defect structures with PBEsol, and then, with r²SCAN, the best at each charge that the defect held. A relaxation stops, often at its first step in the second functional, once it is predicted to gain under 4 meV more in the first or 8 meV in the second, and that gain is counted. One that runs out of steps may have up to 50 meV left. The size correction (after Kumagai and Oba) uses a static permittivity of 13.2.", "The remaining notes are on the crystal's structure and ground state.", "The gap in r²SCAN is typically 20 to 30% too narrow, by our tests."], "caution": "Some of these results are doubtful; see the notes after them.", "values": {"host_band_gap_eV": 5.2, "stable_charges": [2, 1, 0], "further_charges_may_be_stable": true, "transition_levels": [{"charges": "+2/+1", "above_valence_band_eV": 2.85, "below_conduction_band_eV": 2.36}, {"charges": "+1/0", "above_valence_band_eV": 2.96, "below_conduction_band_eV": 2.24}]}, "structure": {"cell": {"a": 12.172}, "sites": [["Lu", "24c", 0.125, 0, 0.25], ["Ga", "16a", 0, 0, 0], ["Ga", "24d", 0.375, 0, 0.25], ["O", "96h", 0.0266, 0.0569, 0.6505]], "relaxed_in": "r²SCAN", "starting_structure": "a calculated one from the Materials Project"}, "ground_state": {"method": "r²SCAN", "program": "our DFT code", "energy_above_hull_meV_per_atom": 0, "magnetic_order": "none"}, "notes_on_the_results": {"notes": ["VASP then ran HSE06 on three of the defect's structures and on the perfect cell, with the atoms held. Those are the states that were stable in r²SCAN or might become so, and the hybrid hasn't tested any other charge. The valence-band top is the perfect cell's highest level, moved by r²SCAN's step from its k-point to the true top, and the gap of 5.2 eV is HSE06's by our DFT code.", "As the Fermi level rises through the gap, the defect's charge goes from +2 to +1, then 0. (+2/+1) lies 2.85 eV above the valence-band top and 2.36 eV below the conduction-band bottom. (+1/0) lies 2.96 eV above the valence-band top and 2.24 eV below the conduction-band bottom. No negative state was found to be stable in the gap.", "Counting from the valence-band top, the study from r²SCAN's energies, in the same gap, has (+2/+1) at 2.70 eV; (+1/0) at 2.90 eV.", "At a charge of +2, its 2 nearest Ga (at first 1.84 to 1.99 Å away) move about 0.35 Å outwards. At a charge of +1, with one unpaired electron and 41% of the atoms' spin on one Ga, its 2 nearest Ga (at first 1.84 to 1.99 Å away) move by up to 0.2 Å outwards and 0.1 Å inwards. At a charge of 0, its 2 nearest Ga (at first 1.84 to 1.99 Å away) move by 0.1 to 0.3 Å inwards.", "No run was made at a negative charge, since the search stops where PBEsol shows no level of the defect's own for more electrons, so such a state isn't ruled out.", "The charge +1 is stable by only 0.05 eV, which is within this method's error, so it may not be stable at all. HSE06 often makes so wide a gap too narrow, by a few tenths of an eV or, in the widest, by over 2 eV, so levels may lie further from one edge or both than is given, and one just inside the true gap may be missed."]}, "run_times": {"this_property": ["Our DFT code, r²SCAN single point (80 atoms, 3×3×3 k-mesh): 17 s on 16 vCPUs (AMD EPYC).", "Our DFT code, HSE06 single point (80 atoms, 2×2×2 k-mesh): 3.9 min on 32 vCPUs (AMD EPYC).", "Our DFT code, r²SCAN single point with band energies (80 atoms, 3×3×3 k-mesh, bands at 4 k-points): 20 s on 16 vCPUs (AMD EPYC).", "Our DFT code, r²SCAN DFPT Γ-point phonons, permittivity and Born charges with their ground state (80 atoms, 3×3×3 k-mesh, further k-points of its own for the field's response): 8.7 min on 16 vCPUs (AMD EPYC).", "pydefect, finite-size charge corrections, 8 runs: 2 to 3 s each on 4 vCPUs, summing to 18 s.", "Its runs, timed or not, include those on the perfect crystal, and the semilocal search for the defect's structures."]}}